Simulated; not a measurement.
{"formula": "TlCuScF6", "space_group": "C2", "property": "a calculation that gave no result", "of": {"calculation": "magnetocrystalline anisotropy", "settings": {"functional": "r2SCAN", "self-consistent": false}}, "method": {"name": "magnetocrystalline anisotropy, for the crystal as relaxed in r²SCAN+U (U = 3 eV on Cu)", "program": "dft"}, "notes": ["The remaining notes are on the crystal's structure and ground state.", "In our tests on five chlorides and bromides, the gap in r²SCAN with a U was up to 1.5 eV too narrow. We have tested no fluoride, whose gap may be several eV too narrow.", "r²SCAN+U can choose the wrong magnetic order, or give one to a crystal that really has none.", "Where Cu is beyond divalent, the gap and the moments can be false: r²SCAN with a U gave both to LaCuO₃, whose films are paramagnetic metals (Wang et al., arXiv:2504.07369, 2025)."], "caution": "The crystal's structure or ground state is in some doubt; see the notes after the results.", "structure": {"cell": {"a": 5.59, "b": 9.225, "c": 5.98, "beta": 91.75}, "sites": [["Tl", "2a", 0, 0, 0], ["Cu", "2b", 0, 0.3297, 0.5], ["Sc", "2b", 0, 0.6667, 0.5], ["F", "4c", 0.1195, 0.4883, 0.6811], ["F", "4c", 0.1681, 0.7997, 0.709], ["F", "4c", 0.1865, 0.1864, 0.6654]], "relaxed_in": "r²SCAN+U (U = 3 eV on Cu)", "starting_structure": "a calculated one from the Alexandria database"}, "ground_state": {"method": "r²SCAN+U", "program": "dft", "energy_above_hull_meV_per_atom": 52, "magnetic_order": "ferromagnetic", "kind_of_order_is_decided_in_this_method": false}, "notes_on_the_results": {"notes": ["The anisotropy is not settled, since second variation couldn't be solved, and self-consistent runs alone aren't made for an order of so low a symmetry. The finest k-mesh has 63 points, with a smearing of 0.05 eV.", "The remaining notes are on the crystal's structure and ground state.", "The magnetic order is undecided, since the lowest states are too close to rank with confidence."]}, "run_times": {"this_calculation": ["r²SCAN single point with force-theorem magnetic anisotropy, stopped by an error (9 atoms, 63 k-points, spin-polarised): 24 s on 16 vCPUs (Intel Xeon).", "r²SCAN single point (9 atoms, 63 k-points, spin-polarised): 27 s on 4 vCPUs (Intel Xeon).", "pymatgen, Ewald sums of magnetic dipoles: 1 s on 4 vCPUs (AMD EPYC).", "Together these used 8.3 vCPU-minutes."]}}